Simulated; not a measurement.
{"formula": "CrS2IO8", "space_group": "C2/m", "property": "altermagnetism and spin splitting", "method": {"name": "r²SCAN+U (U = 1 eV on Cr)", "program": "dft", "known_error": "Its classing of a given order agreed with a second analysis for all 137 antiferromagnets in our tests, so it is as sure as the calculated order and structure."}, "notes": ["These values belong to the calculated collinear order, which may well not be the real one, and another order would have others.", "In the calculated order, spins are opposed in half of the Cr–Cr pairs at 4.99 Å and in all at 5.15 Å. The real crystal's pattern can be another.", "The values leave out spin–orbit coupling.", "The remaining notes are on the crystal's structure and ground state.", "In our tests on oxides, the gap in r²SCAN with a U missed measured ones by 0.5 eV on average, and was about as often too wide as too narrow.", "With spin–orbit coupling a gap in r²SCAN+U is usually too narrow, so it needn't be nearer the real one than the gap without.", "r²SCAN+U can choose the wrong magnetic order, or give one to a crystal that really has none."], "values": {"is_altermagnet": false, "largest_spin_moment_within_a_sphere_μB": 2.42}, "structure": {"cell": {"a": 8.548, "b": 5.152, "c": 8.863, "beta": 101.97}, "sites": [["Cr", "2a", 0, 0, 0], ["S", "4i", 0.3133, 0, 0.8195], ["I", "2c", 0, 0, 0.5], ["O", "4i", 0.2002, 0, 0.9231], ["O", "4i", 0.2381, 0, 0.6539], ["O", "8j", 0.0843, 0.267, 0.1537]], "relaxed_in": "r²SCAN+U (U = 1 eV on Cr)", "starting_structure": "a calculated one from the Alexandria database"}, "ground_state": {"method": "r²SCAN+U", "program": "dft", "energy_above_hull_meV_per_atom": 48, "magnetic_order": "antiferromagnetic"}, "notes_on_the_results": {"notes": ["It isn't an altermagnet, since a translation takes one spin's atoms to the other's, which makes the two spins' bands the same at every k-point. None of the orders that were searched is one."]}}